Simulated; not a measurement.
{"formula": "YSc2CBi", "space_group": "P4/mmm", "property": "relaxed structure and formation energy", "method": {"name": "r²SCAN", "program": "dft", "known_error": "On compounds other than oxides and halides in our tests, it missed measured formation enthalpies by 0.06 eV per atom and volumes by 1.6% on average. Its competing phases and elements may have used any of our builds. Put on one zero, their energies agreed within 0.13 meV per atom in nine of ten, but about one magnetic run in fifty ended in another state."}, "notes": ["A learned potential took the relaxation's first steps, and DFT finished it. No distortion of lower symmetry was looked for, except any that an order of spins or orbitals brings, so the crystal may be unstable against one.", "The values with spin–orbit coupling rest on a further run, with no atom moved. All the others leave it out. In our tests on four compounds of Pb, formation energies lay 0.12 eV per atom below measured enthalpies on average without the coupling, and 0.03 below with it.", "The hull is built from a list of measured and predicted phases of these elements, in the same method. Most of those were relaxed by a learned potential and then loosely by DFT, which in a few left the potential's cell as it was.", "In our tests the cohesive energies of 22 transition metals missed by 0.4 eV per atom on average, and a compound carries its elements' errors in proportion.", "Without spin–orbit coupling, which lowers free atoms of Tl, Pb, Bi and Po, the cohesive energy is too high.", "The states at the Fermi level are averaged over about 0.1 eV.", "Our list of phases has no other structure of this formula, so none was compared."], "values": {"formation_energy_eV_per_atom": -0.72, "energy_above_hull_meV_per_atom": 100, "cohesive_energy_eV_per_atom": 5.13, "band_gap_eV": 0.0, "states_at_fermi_level_per_eV_per_atom": 0.66, "unenhanced_sommerfeld_coefficient_mJ_per_K2_per_mol_of_atoms": 1.56, "density_g_per_cm3": 6.43, "volume_Å3_per_atom": 20.65, "magnetic_order": "none", "formation_energy_with_spin_orbit_eV_per_atom": -0.698, "band_gap_with_spin_orbit_eV": 0.0, "states_at_fermi_level_with_spin_orbit_per_eV_per_atom": 0.66, "dimensions_of_bonding": 3, "is_polar": false, "nearest_neighbours_Å": {"Sc–C": 2.3, "Y–C": 2.45, "Y–Bi": 3.25}, "neighbours": {"Y": "2 C at 2.45 Å (180° apart), 4 Bi at 3.25 Å and 8 Sc at 3.36 Å", "Sc": "2 C at 2.30 Å (180° apart), 4 Sc at 3.25 Å, 4 Y at 3.36 Å and 4 Bi at 3.36 Å", "C": "4 Sc at 2.30 Å and 2 Y at 2.45 Å [CSc₄Y₂ octahedron]", "Bi": "4 Y at 3.25 Å and 8 Sc at 3.36 Å [cuboctahedron]"}, "lowest_mixture_of_other_formulas": [{"formula": "Y2Sc2CBi2", "space_group": "I4/mmm", "share_of_atoms": 0.7, "formation_energy_eV_per_atom": -0.923, "structure_is_from": "Alexandria"}, {"formula": "Sc2C", "space_group": "R-3m", "share_of_atoms": 0.3, "formation_energy_eV_per_atom": -0.579, "structure_is_by_analogy": true}], "energy_above_that_mixture_meV_per_atom": 100}, "structure": {"cell": {"a": 4.592, "c": 4.896}, "sites": [["Y", "1a", 0, 0, 0], ["Sc", "2e", 0, 0.5, 0.5], ["C", "1b", 0, 0, 0.5], ["Bi", "1c", 0.5, 0.5, 0]], "relaxed_in": "r²SCAN", "before_relaxation": {"source": "a calculated one from the Alexandria database", "space_group": "P4/mmm", "cell": {"a": 4.605, "c": 4.92}, "sites": [["Y", "1a", 0, 0, 0], ["Sc", "2e", 0, 0.5, 0.5], ["C", "1b", 0, 0, 0.5], ["Bi", "1c", 0.5, 0.5, 0]]}}, "notes_on_the_results": {"notes": ["The formation energy is relative to hcp Y (ferromagnetic in r²SCAN, unlike the real metal; the moments lower that metal by about 40 meV per Y atom), hcp Sc (ferromagnetic in r²SCAN, unlike the real metal; the moments lower that metal by about 40 meV per Sc atom), graphite and rhombohedral Bi.", "No lower state came from starting with parallel or opposed spins."]}, "run_times": {"relaxation_and_ground_state": ["The learned potential PET-MAD, first guess at the structure, which DFT may not use (5 atoms): 16 s on 4 vCPUs (AMD EPYC).", "r²SCAN single point, 17 runs: from 5 s (5 atoms, 392 k-points, light settings) to 26 s (10 atoms, 200 k-points, spin-polarised, light settings) on 4 vCPUs (AMD EPYC), summing to 3.9 min.", "r²SCAN single point (10 atoms, 200 k-points, spin-polarised, light settings): 9 s on 16 vCPUs (AMD EPYC).", "r²SCAN relaxation (5 atoms, 360 k-points, 5 steps): 12 s on 4 vCPUs (AMD EPYC).", "r²SCAN single point with band energies (5 atoms, 432 k-points, bands at 209 k-points): 16 s on 4 vCPUs (AMD EPYC).", "r²SCAN single point with density of states (5 atoms, 216 k-points, 1,728-point k-mesh for the density of states): 10 s on 4 vCPUs (AMD EPYC).", "r²SCAN+SOC single point with density of states (5 atoms, 216 k-points, 1,728-point k-mesh for the density of states): 14 s on 16 vCPUs (AMD EPYC).", "Together these used 25 vCPU-minutes."]}}